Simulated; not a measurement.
{"formula": "NbHTeS", "space_group": "R3m", "property": "refractive index and optical absorption", "method": {"name": "r²SCAN+rVV10 by independent particles, moved to HSE06's gap, without excitons, local fields, phonons or spin–orbit coupling", "program": "dft", "known_error": "In our tests on 54 crystals with direct gaps over 1.2 eV, it missed the refractive index measured below the gap by 3% on average, while Abbe numbers were about a quarter too high, and absorption near the edge was often only half the measured."}, "notes": ["Local fields would lower the index and the absorption most for light polarised perpendicular to its layers. In our tests on four layered semiconductors, that index less the one within the layers was 0.2 to 0.6 too high, so a large birefringence may be half the real one, and a small one many times too small or of the wrong sign. If p, d or f levels of Te form a band edge, spin–orbit coupling mixes them, which can brighten a weak or forbidden transition, though not one that parity forbids.", "The onsets share the error of HSE06's gap. In our tests on 150 semiconductors to which it gave 1 to 4 eV, HSE06 missed the measured gap by 0.3 eV on average, and was up to about 1 eV too narrow in ionic ones.", "Coordinates of k are in the reciprocal axes of the conventional cell.", "The remaining notes are on the crystal's structure and ground state.", "The gap in r²SCAN+rVV10 is typically 20 to 30% too narrow, by our tests.", "With spin–orbit coupling a gap in r²SCAN+rVV10 is usually too narrow, so it needn't be nearer the real one than the gap without."], "caution": "Some of these results are doubtful; see the notes after them.", "values": {"refractive_index_at_long_wavelengths": 3.44, "electronic_permittivity": 11.8, "refractive_index_at_589_nm": 4.06, "refractive_index_at_589_nm_by_polarisation": {"across c": 4.25, "along c": 3.64}, "birefringence_at_long_wavelengths": 0.418, "birefringence_at_589_nm": 0.609, "abbe_number": null, "onset_of_direct_absorption_at_1_per_μm_eV": 2.2, "onset_above_band_gap_eV": 0.55, "onset_of_direct_absorption_at_10_per_μm_eV": 2.68, "direct_absorption_at_589_nm_per_μm": 0, "efficiency_of_an_ideal_solar_cell_0.5_μm_thick_by_direct_absorption_percent": 12.8}, "structure": {"cell": {"a": 3.462, "c": 20.462}, "sites": [["Nb", "3a", 0, 0, 0], ["H", "3a", 0, 0, 0.3407], ["Te", "3a", 0, 0, 0.7651], ["S", "3a", 0, 0, 0.591]], "relaxed_in": "r²SCAN+rVV10", "starting_structure": "a calculated one from the Alexandria database"}, "ground_state": {"method": "r²SCAN+rVV10", "program": "dft", "energy_above_hull_meV_per_atom": 8, "magnetic_order": "none"}, "notes_on_the_results": {"notes": ["Every transition is moved up by 0.44 eV, which makes the least direct gap 2.20 eV, as in HSE06. The band gap in HSE06 is 1.64 eV, and without phonons nothing is absorbed between the two.", "The transition across r²SCAN+rVV10's least direct gap, at a point near k = (0.17, 0.17, 0), is weak: its Kane energy 2|p|²/m is 0.87 eV, as a mean over polarisations (0.60 across c and 1.4 along c). The first transition at that point whose mean Kane energy is 1 eV or more lies 0.94 eV higher.", "The polarisations' onsets lie close together: their spread, from where one reaches 1 per μm to where all do, is 0.01 eV.", "Up to 9 eV, the mean ε₂, smoothed by 0.1 eV, has peaks of 25 at 3.3 eV and 16 at 4.6 eV.", "The mean index rises by 0.5814 from 656 to 486 nm, for an Abbe number of 5.3, which doesn't count, since the crystal absorbs at or near those wavelengths.", "Sunlight (AM1.5G) offers 24.3 mA/cm² above the band gap of 1.64 eV, of which a film 500 nm thick on a mirror, with no reflection at its front, absorbs 10.5 by direct transitions. With only the radiative loss of a perfect absorber with that gap, a film's efficiency would be 12.8%. With so indirect a gap a real film also absorbs with a phonon's help, as silicon does, and could be far more efficient.", "Spin–orbit coupling, which is left out, narrows the least direct gap by 0.09 eV, and may move the onsets by as much."]}, "run_times": {"this_property": ["HSE06 single point with band energies (4 atoms, 256 k-points, bands at 5 k-points): 22 s on 16 vCPUs (Intel Xeon).", "r²SCAN+rVV10 single point with independent-particle optics (4 atoms, 256 k-points, 38 bands, k·p interpolation between the k-points): 44 s on 4 vCPUs (Intel Xeon).", "r²SCAN+rVV10 single point with independent-particle optics (4 atoms, 256 k-points, 1 k-point for the optics, 12 empty bands): 30 s on 4 vCPUs (Intel Xeon).", "Together these used 11 vCPU-minutes."]}}